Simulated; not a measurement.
{"formula": "MnAsSe", "space_group": "P2_1/c", "property": "relaxed structure and formation energy", "method": {"name": "r²SCAN", "program": "dft", "known_error": "On magnetic metals in our tests, it missed measured formation enthalpies by 0.08 eV per atom and volumes by 2% on average. Its competing phases and elements may have used any of our builds. Put on one zero, their energies agreed within 0.13 meV per atom in nine of ten, but about one magnetic run in fifty ended in another state."}, "notes": ["The hull is built from a list of measured and predicted phases of these elements, in the same method. Most of those were relaxed by a learned potential and then loosely by DFT, which in a few left the potential's cell as it was.", "In our tests the cohesive energies of 22 transition metals missed by 0.4 eV per atom on average, and a compound carries its elements' errors in proportion.", "The states at the Fermi level are averaged over about 0.1 eV.", "r²SCAN can give a metal moments that are too large, or that the real one lacks, and can choose the wrong order.", "r²SCAN's large moments on Mn made several metals' volumes over 5% too large in our tests."], "caution": "Some of these results are doubtful; see the notes after them.", "values": {"formation_energy_eV_per_atom": -0.452, "energy_above_hull_meV_per_atom": 175, "cohesive_energy_eV_per_atom": 3.33, "band_gap_eV": 0.0, "states_at_fermi_level_per_eV_per_atom": 0.23, "unenhanced_sommerfeld_coefficient_mJ_per_K2_per_mol_of_atoms": 0.54, "density_g_per_cm3": 5.51, "volume_Å3_per_atom": 20.96, "magnetic_order": "ferromagnetic", "kind_of_order_is_decided_in_this_method": true, "net_moment_μB_per_formula_unit": 4.0, "dimensions_of_bonding": 3, "is_polar": false, "nearest_neighbours_Å": {"As–Se": 2.41, "Mn–As": 2.59}, "neighbours": {"Mn": "3 As (1 at 2.59 and 2 at 2.60 Å) and 3 Se (1 at 2.62, 1 at 2.64 and 1 at 2.65 Å) [MnAs₃Se₃ octahedron, angles 83 to 97°]", "As": "1 Se at 2.41 Å and 3 Mn (1 at 2.59 and 2 at 2.60 Å)", "Se": "1 As at 2.41 Å and 3 Mn (1 at 2.62, 1 at 2.64 and 1 at 2.65 Å)"}, "shortest_distances_of_other_pairs_Å": {"Mn–Mn": 3.9}, "lowest_mixture_of_other_formulas": [{"formula": "MnSe", "space_group": "F-43m", "share_of_atoms": 0.667, "formation_energy_eV_per_atom": -0.94, "structure_is_from": "the Materials Project"}, {"formula": "As", "share_of_atoms": 0.333}], "energy_above_that_mixture_meV_per_atom": 175}, "structure": {"cell": {"a": 7.807, "b": 6.319, "c": 6.411, "beta": 127.32}, "sites": [["Mn", "4e", 0.2488, -0.0008, -0.0022], ["As", "4e", 0.3514, 0.6221, 0.1987], ["Se", "4e", 0.1613, 0.1102, 0.3234]], "relaxed_in": "r²SCAN", "before_relaxation": {"source": "a calculated one from the Alexandria database", "space_group": "P2_1/c", "cell": {"a": 6.06, "b": 6.017, "c": 6.073, "beta": 119.77}, "sites": [["Mn", "4e", 0.2468, 0.0013, 0.001], ["As", "4e", 0.348, 0.6523, 0.1975], ["Se", "4e", 0.1584, 0.1319, 0.3217]]}}, "notes_on_the_results": {"notes": ["DFT reaches this structure both by itself and after a learned potential has taken the relaxation's first steps. No distortion of lower symmetry was looked for, except any that an order of spins or orbitals brings, so the crystal may be unstable against one.", "The crystal's relaxation moved far from the starting structure.", "Through its 3 Se, Mn shares an edge with 1 Mn, and corners with 4 Mn (Mn–Se–Mn 117°). That count leaves out As.", "The formation energy is relative to antiferromagnetic δ-Mn (lower in r²SCAN than its usual form), black As (not its usual form) and trigonal Se.", "Another structure of this formula, one built by analogy with a form of NiAsSe, in space group P2_13, lies 9 meV per atom below the crystal. That structure has a formation energy of −0.461 eV per atom and 20.5 Å³ per atom, and is listed with 12 atoms in its primitive cell. On its own mesh of k-points, that structure's gap is zero in r²SCAN (a full calculation may find another magnetic order, and a gap that differs by about 1 eV).", "The MnSe in the mixture lies 40 meV per atom below its usual form, which is in space group Fm-3m (COD 1541251).", "Its electrons could fill whole bands, but these overlap the next by at least 1.67 eV."]}, "run_times": {"relaxation_and_ground_state": ["The learned potential PET-OMat, first guess at the structure, which DFT may not use (12 atoms): 12 s on 4 vCPUs (AMD EPYC).", "r²SCAN single point, 3 runs (12 atoms): from 18 s (180 k-points, light settings) to 23 s (60 k-points, spin-polarised) on 4 vCPUs (AMD EPYC), summing to 63 s.", "r²SCAN single point, 61 runs (spin-polarised): from 9 s (12 atoms, 180 k-points, light settings) to 89 s (24 atoms, 256 k-points) on 16 vCPUs (AMD EPYC), summing to 24 min.", "r²SCAN relaxation, 26 runs (spin-polarised): from 15 s (12 atoms, 72 k-points, 3 steps) to 2.0 min (24 atoms, 96 k-points, 10 steps) on 16 vCPUs (AMD EPYC), summing to 23 min.", "r²SCAN single point with band energies, 3 runs (12 atoms, 360 k-points, spin-polarised): from 30 s (bands at 10 k-points) to 57 s (bands at 272 k-points) on 16 vCPUs (AMD EPYC), summing to 2.0 min.", "Together these used 13 vCPU-hours."]}}